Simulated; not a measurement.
{"formula": "Zr2InC", "space_group": "P6_3/mmc", "property": "relaxed structure and ground state", "method": {"name": "optB88-vdW", "program": "VASP 6.6.1", "in_general": "The crystal is relaxed with density functional theory in VASP, a plane-wave PAW code, using optB88-vdW, a nonlocal van der Waals functional, with spin. DFT starts from a learned potential's guess (PET-MAD or PET-OMat) where that lies near the starting structure, and from the starting structure too where the guess goes far. A few collinear magnetic orders are tried wherever a moment survives, and the relaxation keeps the starting symmetry unless such an order lowers it. All this is at 0 K, for perfectly ordered crystals, without zero-point energy, spin–orbit coupling or a Hubbard U. VASP gives the energies, forces and stresses, and our own optimiser moves the atoms and the cell, with the stress corrected for the finite cutoff."}, "values": {"volume_Å3_per_atom": 18.43, "density_g_per_cm3": 6.97, "formation_energy_eV_per_atom": -0.763, "band_gap_eV": 0.0, "magnetic_order": "none"}, "structure": {"cell": {"a": 3.365, "c": 15.034}, "sites": [["Zr", "4f", "1/3", "2/3", 0.5823], ["In", "2c", "1/3", "2/3", 0.25], ["C", "2a", 0, 0, 0]], "relaxed_in": "optB88-vdW", "starting_structure": "a calculated one from the Materials Project", "before_relaxation": {"space_group": "P6_3/mmc", "cell": {"a": 3.363, "c": 15.034}, "sites": [["Zr", "4f", "1/3", "2/3", 0.5823], ["In", "2c", "1/3", "2/3", 0.25], ["C", "2a", 0, 0, 0]]}}, "notes_on_the_results": {"notes": ["Relaxed Zr₂InC: space group P6_3/mmc, 8 atoms in the primitive cell, 18.43 Å³ per atom, 6.97 g/cm³", "Neighbours: Zr has 3 C at 2.30 Å, 9 Zr (3 at 3.15 and 6 at 3.37 Å) and 3 In at 3.18 Å. In has 6 Zr at 3.18 Å and 6 In at 3.37 Å [anticuboctahedron]. C has 6 Zr at 2.30 Å [CZr₆ octahedron, angles 86 to 94°].", "Formation energy: −0.763 eV per atom, from hcp Zr (space group P6_3/mmc), tetragonal In (space group I4/mmm) and graphite (space group P6_3/mmc).", "Magnetism: no moments. No lower state came from starting with parallel spins.", "Band gap (optB88-vdW): none, so it is a metal. Its electrons could fill whole bands, but these overlap the next by at least 1.77 eV. The density of states at the Fermi level, averaged over about 0.1 eV, is 0.29 per eV per atom."]}, "run_times": {"this_calculation": ["VASP, optB88-vdW single point, 4 runs (8 atoms): from 54 s (300 k-points, light settings) to 88 s (432 k-points) on 16 vCPUs, summing to 4.6 min.", "The learned potential PET-OMat, finite-difference Hessian to precondition DFT's relaxation (8 atoms): 15 s on 4 vCPUs (AMD EPYC).", "VASP, optB88-vdW relaxation (8 atoms, 162 k-points, 4 steps): 3.5 min on 16 vCPUs (AMD EPYC).", "VASP, optB88-vdW single point with band energies (8 atoms, 432 k-points, bands at 96 k-points): 2.5 min on 16 vCPUs (Intel Xeon).", "Together these used 2.9 vCPU-hours."]}}